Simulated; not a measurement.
{"material": "amorphous SiO₂/largely crystalline HfO₂ with an oxide layer of 50% Ga and 50% Po", "family": "dipole layers between amorphous silica and largely crystalline hafnia", "design": {"dopant": "Ga", "codopant": "Po", "share": 50}, "added_cations_1e14_per_cm2": {"Ga": 3.63, "Po": 3.63}, "method": "Learned potentials made this structure. NEP89 quenched the two films, and PET-MAD relaxed them, and then, with every mass set to 25 u, melted the middle of the stack at 5000 K, held it at 3200 K for 4.5 ps, cooled it to 1400 K in 9 ps and then to 100 K, and relaxed it. r²SCAN at 500 eV (PAW, Γ point, dipole correction) then relaxed it for up to 12 steps, towards 0.12 eV/Å. Atoms tagged 0 stayed where the potentials put them, and those tagged 2 moved as one body. The undoped stacks' and crystalline oxides' values were calculated beforehand in the DFT code, with the same PAW files. A threshold shift is the vacuum step of a blank, which is the same stack with a layer of HfO₂, less this stack's.", "check_against_measurements": "This method missed its check: for six elements, differences between mean shifts were 0.32 V off, where 0.25 was allowed and predicting no change gives 0.44. That supports a large change's direction, and not its size. The other quantities are unchecked. No measured shift was compared for Ga. No measured shift was compared for Po.", "limits": "There is no silicon channel, gate metal or fixed charge, and the layer was put at the interface by hand. The potentials have no explicit long-range electrostatics. PET-MAD's energies favour large dipoles more than r²SCAN's do, so it probably exaggerates differences between layers. The slab's free faces can set its gap. The melt's height is fixed by an assumed volume for each oxide, which the added thickness mostly repeats.", "note": "This is one small glass. Its step scatters from glass to glass by 0.6 to 1.2 V, depending on the layer, so only the mean of many is a prediction. A state's shares are as the DFT code divides it among the atoms, and another division would give other shares.", "zero_of_the_shifts": "The blank only adds HfO₂ to HfO₂, which should shift nothing, yet its vacuum step lies 0.26 ± 0.05 V from that of the stack with no layer, for an unknown cause. So the zero of these shifts is unsure by about that much, and those from the blank were mostly more negative than the measured ones.", "threshold_shift_of_all_cells_V": {"mean": -0.516, "standard_error": 0.066, "cells": 127, "mean_from_the_stack_with_no_layer": -0.252}, "r2SCAN": {"vacuum_step_hafnia_less_silica_eV": -1.744, "slab_gap_eV": 3.827, "highest_filled_state_shares": {"O": 0.88, "Si": 0.04, "Hf": 0.0, "Ga": 0.0, "Po": 0.08}, "lowest_empty_state_shares": {"O": 0.45, "Si": 0.0, "Hf": 0.26, "Ga": 0.08, "Po": 0.21}, "threshold_shift_V": 0.063, "largest_force_left_eV_per_angstrom": 0.122, "dopants": {"Ga": {"effective_coordination_number": 4.33, "oxygen_bond_angstrom": 1.917, "share_of_its_oxygens_on_Si": 0.15, "share_of_its_oxygens_on_Hf": 0.69}, "Po": {"effective_coordination_number": 3.54, "oxygen_bond_angstrom": 2.066, "share_of_its_oxygens_on_Si": 0.4, "share_of_its_oxygens_on_Hf": 0.53}}, "Si_O_Si_bridges": 41, "oxygens_on_one_Si": 14, "O_O_bonds": 0}, "structure_from_the_learned_potentials": {"cell_angstrom": [10.5, 10.5, 29.0], "elements": "O O Si O O Si O Si Si O O O Si O O O O O O O O O O Si O O O O O Si Si O Si Si O O O O Si O O O O Si Si O Si Si Si O O Si Si O Si O O O Si O O O Si O Si O O Si O O O Si O O Hf O O O Hf O Hf O O O O O O Hf O O Hf O O O O O Hf O Hf O Hf O Hf O Hf Hf O Hf Hf Hf O Hf O O Hf O O Hf O Hf O Hf O O O O O O O O Hf Hf O Hf O O O O Hf O Hf O O O Ga O O Po Po Ga O O O Ga O O O O O O Ga Po O Po O O", "tags": "1011100100000111101111000110011001011110001000101000001011010010000110101212212112111221121111211222112222122221212121221122122111121112222112121111111111111111111111", "positions_angstrom": [[6.648, 7.22, 11.255], [4.267, 9.809, 8.738], [1.508, 0.466, 11.757], [10.086, 1.29, 15.393], [0.412, 2.345, 18.352], [1.011, 0.326, 6.69], [6.202, 9.382, 6.817], [5.282, 10.495, 13.248], [4.406, 6.244, 7.159], [1.91, 1.123, 5.589], [3.037, 5.492, 7.55], [6.726, 3.792, 5.129], [10.164, 8.204, 6.578], [1.194, 6.557, 9.847], [7.713, 1.67, 11.508], [3.449, 4.305, 16.353], [10.155, 3.22, 13.557], [7.624, 4.59, 7.548], [1.992, 10.093, 10.466], [0.663, 3.774, 15.892], [2.158, 10.193, 13.018], [3.466, 1.496, 9.476], [8.337, 10.475, 7.808], [10.288, 6.881, 9.119], [7.386, 8.302, 8.856], [1.874, 4.059, 9.323], [8.143, 9.298, 11.25], [5.408, 3.419, 7.411], [9.9, 5.67, 8.113], [2.564, 0.362, 14.432], [5.903, 7.467, 12.683], [10.489, 1.35, 7.396], [3.357, 1.663, 6.116], [1.67, 5.164, 10.525], [8.288, 2.269, 6.476], [2.443, 5.527, 13.88], [0.622, 4.776, 11.666], [4.24, 3.708, 13.023], [7.81, 7.977, 10.39], [9.252, 4.658, 5.626], [2.946, 2.609, 7.396], [0.332, 9.541, 5.964], [8.741, 4.012, 11.388], [2.288, 4.052, 7.725], [7.985, 3.82, 6.157], [8.599, 2.178, 9.112], [7.972, 2.879, 10.479], [4.647, 9.438, 7.196], [2.88, 0.04, 9.188], [0.233, 6.815, 5.942], [1.908, 10.267, 7.914], [6.268, 4.406, 8.4], [8.918, 1.454, 7.714], [4.84, 5.424, 5.793], [0.475, 2.524, 14.809], [10.433, 8.205, 8.192], [3.098, 5.306, 11.289], [6.628, 3.711, 9.842], [7.622, 9.087, 7.471], [9.14, 7.051, 10.251], [4.16, 0.255, 6.343], [5.475, 5.844, 8.368], [9.803, 4.505, 12.563], [4.175, 7.852, 6.949], [10.364, 5.351, 6.581], [8.543, 8.26, 6.418], [1.026, 4.237, 6.724], [3.666, 5.191, 12.841], [6.922, 7.267, 13.96], [4.233, 2.712, 5.199], [4.881, 0.868, 11.95], [5.255, 3.833, 5.814], [0.029, 5.86, 18.191], [6.725, 0.713, 23.81], [6.893, 2.552, 19.744], [6.728, 4.213, 23.82], [1.473, 0.711, 23.811], [2.823, 0.63, 19.998], [2.769, 9.454, 23.442], [8.572, 10.096, 17.02], [6.876, 5.918, 19.78], [9.495, 2.461, 22.051], [0.318, 0.632, 20.248], [8.129, 7.457, 19.078], [5.538, 1.037, 20.085], [9.166, 7.713, 23.863], [6.773, 5.96, 21.859], [4.133, 4.358, 18.254], [5.604, 4.161, 20.23], [6.77, 9.463, 21.853], [1.566, 6.108, 19.714], [3.298, 9.45, 18.172], [0.422, 9.726, 17.998], [9.258, 9.18, 14.144], [6.774, 2.47, 21.857], [6.799, 0.259, 13.801], [9.699, 3.976, 18.495], [1.521, 5.957, 21.859], [2.772, 2.457, 23.444], [6.725, 7.714, 23.812], [9.574, 0.645, 18.619], [8.345, 2.292, 18.27], [8.021, 9.46, 23.437], [4.241, 9.456, 22.051], [0.107, 0.711, 22.337], [8.022, 2.459, 23.441], [4.208, 0.29, 14.464], [8.022, 5.96, 23.444], [2.77, 5.955, 23.446], [0.107, 7.71, 22.338], [3.915, 7.707, 23.869], [4.355, 0.631, 18.521], [3.92, 4.206, 23.871], [10.286, 7.668, 16.046], [5.356, 7.708, 22.341], [8.161, 4.335, 19.792], [4.244, 5.958, 22.058], [8.55, 0.151, 12.54], [1.473, 7.707, 23.814], [0.11, 4.21, 22.341], [2.923, 7.706, 19.964], [1.696, 9.405, 19.677], [9.166, 0.708, 23.862], [9.493, 9.461, 22.045], [0.411, 7.757, 20.211], [3.914, 0.702, 23.864], [1.524, 2.467, 21.857], [5.232, 8.935, 12.776], [0.358, 4.215, 20.214], [8.466, 4.599, 16.954], [4.372, 7.713, 18.447], [5.361, 4.21, 22.345], [5.035, 7.766, 16.382], [1.866, 2.435, 19.767], [5.674, 0.912, 16.871], [4.246, 2.46, 22.057], [1.52, 9.458, 21.855], [9.169, 4.208, 23.864], [5.355, 0.708, 22.339], [5.723, 7.709, 20.216], [10.411, 9.73, 15.85], [1.477, 4.21, 23.819], [1.847, 9.961, 15.555], [9.494, 5.96, 22.055], [9.249, 7.107, 17.53], [5.964, 3.264, 17.96], [2.802, 4.325, 19.777], [4.02, 2.53, 11.168], [1.91, 5.452, 15.854], [8.89, 7.318, 14.481], [2.136, 1.994, 11.736], [6.056, 4.78, 15.482], [5.536, 5.938, 18.302], [6.223, 6.572, 15.655], [1.962, 1.894, 14.52], [3.41, 2.379, 18.3], [8.079, 0.182, 19.814], [7.89, 7.194, 16.215], [2.91, 6.199, 18.018], [9.388, 5.79, 13.489], [7.141, 9.099, 19.855], [6.598, 9.686, 16.328], [10.414, 0.547, 11.977], [7.123, 3.27, 16.256], [4.77, 6.36, 12.971], [5.966, 9.318, 18.337]]}, "structure_after_r2SCAN": {"cell_angstrom": [10.5, 10.5, 29.0], "elements": "O O Si O O Si O Si Si O O O Si O O O O O O O O O O Si O O O O O Si Si O Si Si O O O O Si O O O O Si Si O Si Si Si O O Si Si O Si O O O Si O O O Si O Si O O Si O O O Si O O Hf O O O Hf O Hf O O O O O O Hf O O Hf O O O O O Hf O Hf O Hf O Hf O Hf Hf O Hf Hf Hf O Hf O O Hf O O Hf O Hf O Hf O O O O O O O O Hf Hf O Hf O O O O Hf O Hf O O O Ga O O Po Po Ga O O O Ga O O O O O O Ga Po O Po O O", "tags": "1011100100000111101111000110011001011110001000101000001011010010000110101212212112111221121111211222112222122221212121221122122111121112222112121111111111111111111111", "positions_angstrom": [[6.599, 7.154, 11.131], [4.267, 9.809, 8.738], [1.461, 0.432, 11.674], [10.031, 1.148, 15.144], [0.516, 2.105, 17.998], [1.011, 0.326, 6.69], [6.202, 9.382, 6.817], [5.255, 10.457, 13.105], [4.406, 6.244, 7.159], [1.91, 1.123, 5.589], [3.037, 5.492, 7.55], [6.726, 3.792, 5.129], [10.164, 8.204, 6.578], [1.196, 6.556, 9.841], [7.672, 1.671, 11.504], [3.389, 4.13, 16.024], [10.129, 3.154, 13.45], [7.624, 4.59, 7.548], [2.018, 10.03, 10.445], [0.543, 3.653, 15.83], [1.997, 10.145, 12.983], [3.419, 1.495, 9.451], [8.337, 10.475, 7.808], [10.288, 6.881, 9.119], [7.386, 8.302, 8.856], [1.871, 4.029, 9.308], [8.062, 9.261, 11.24], [5.408, 3.419, 7.411], [9.9, 5.67, 8.113], [2.536, 0.358, 14.331], [5.877, 7.429, 12.557], [10.489, 1.35, 7.396], [3.357, 1.663, 6.116], [1.679, 5.152, 10.477], [8.288, 2.269, 6.476], [2.413, 5.588, 13.743], [0.65, 4.695, 11.602], [4.167, 3.679, 12.959], [7.795, 7.941, 10.361], [9.252, 4.658, 5.626], [2.946, 2.609, 7.396], [0.332, 9.541, 5.964], [8.733, 3.994, 11.307], [2.288, 4.052, 7.725], [7.985, 3.82, 6.157], [8.599, 2.178, 9.112], [7.938, 2.856, 10.45], [4.647, 9.438, 7.196], [2.883, 0.027, 9.171], [0.233, 6.815, 5.942], [1.908, 10.267, 7.914], [6.268, 4.406, 8.4], [8.918, 1.454, 7.714], [4.84, 5.424, 5.793], [0.426, 2.436, 14.696], [10.433, 8.205, 8.192], [3.126, 5.286, 11.195], [6.591, 3.681, 9.834], [7.622, 9.087, 7.471], [9.148, 7.047, 10.26], [4.16, 0.255, 6.343], [5.475, 5.844, 8.368], [9.81, 4.44, 12.458], [4.175, 7.852, 6.949], [10.364, 5.351, 6.581], [8.543, 8.26, 6.418], [1.026, 4.237, 6.724], [3.644, 5.175, 12.76], [6.954, 7.253, 13.779], [4.233, 2.712, 5.199], [4.908, 0.864, 11.821], [5.255, 3.833, 5.814], [0.124, 5.702, 17.816], [6.835, 0.513, 23.427], [7.002, 2.363, 19.356], [6.838, 4.012, 23.437], [1.584, 0.51, 23.428], [2.917, 0.446, 19.634], [2.879, 9.253, 23.059], [8.633, 9.902, 16.723], [6.97, 5.698, 19.406], [9.605, 2.26, 21.668], [0.419, 0.423, 19.887], [8.224, 7.304, 18.785], [5.621, 0.872, 19.707], [9.276, 7.512, 23.48], [6.883, 5.759, 21.476], [4.213, 4.156, 17.851], [5.717, 3.977, 19.85], [6.88, 9.262, 21.47], [1.654, 5.918, 19.359], [3.374, 9.253, 17.835], [0.441, 9.484, 17.697], [9.248, 9.103, 13.932], [6.884, 2.269, 21.474], [6.761, 0.187, 13.721], [9.825, 3.77, 18.044], [1.632, 5.756, 21.476], [2.882, 2.256, 23.062], [6.836, 7.514, 23.429], [9.645, 0.464, 18.304], [8.455, 2.115, 17.878], [8.131, 9.259, 23.054], [4.352, 9.255, 21.668], [0.218, 0.51, 21.954], [8.132, 2.258, 23.058], [4.165, 0.279, 14.283], [8.132, 5.759, 23.061], [2.88, 5.754, 23.063], [0.217, 7.509, 21.955], [4.025, 7.506, 23.486], [4.439, 0.438, 18.164], [4.03, 4.005, 23.488], [10.352, 7.519, 15.725], [5.466, 7.507, 21.958], [8.273, 4.15, 19.373], [4.354, 5.757, 21.675], [8.551, 0.125, 12.47], [1.583, 7.506, 23.431], [0.22, 4.01, 21.958], [3.019, 7.505, 19.625], [1.794, 9.213, 19.32], [9.276, 0.507, 23.479], [9.603, 9.26, 21.662], [0.504, 7.556, 19.833], [4.024, 0.501, 23.481], [1.634, 2.266, 21.474], [5.189, 8.893, 12.651], [0.462, 4.012, 19.796], [8.47, 4.47, 16.623], [4.471, 7.542, 18.122], [5.471, 4.009, 21.962], [5.086, 7.653, 16.062], [1.969, 2.25, 19.391], [5.778, 0.72, 16.549], [4.356, 2.259, 21.674], [1.63, 9.257, 21.472], [9.279, 4.008, 23.482], [5.465, 0.507, 21.956], [5.808, 7.481, 19.849], [10.461, 9.586, 15.6], [1.587, 4.009, 23.436], [1.895, 9.981, 15.503], [9.604, 5.759, 21.672], [9.336, 6.979, 17.258], [6.047, 3.074, 17.579], [2.911, 4.148, 19.383], [3.972, 2.513, 11.128], [1.869, 5.354, 15.684], [8.906, 7.24, 14.276], [2.119, 1.939, 11.712], [6.082, 4.64, 15.141], [5.622, 5.752, 17.901], [6.27, 6.414, 15.429], [1.941, 1.886, 14.431], [3.504, 2.188, 17.928], [8.127, 0.052, 19.473], [7.934, 7.067, 16.001], [2.964, 6.055, 17.639], [9.396, 5.714, 13.366], [7.239, 8.92, 19.512], [6.679, 9.508, 16.008], [10.363, 0.534, 11.797], [7.177, 3.156, 15.881], [4.781, 6.312, 12.904], [6.044, 9.138, 18.03]]}, "run_times": ["melt and quench of 2 cells with the learned potential PET-MAD, 64 runs (166 atoms): 2,006 to 6,921 s each on 4 vCPUs (AMD EPYC, Intel Xeon).", "r²SCAN relaxation, 128 runs (166 atoms): 451 to 1,874 s each on 16 vCPUs (AMD EPYC, Intel Xeon).", "HSE06 single point, 4 runs (166 atoms): 658 to 1,834 s each on 16 vCPUs (AMD EPYC, Intel Xeon)."]}